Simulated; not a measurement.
{"formula": "PaHI2", "space_group": "P6_3/mmc", "property": "relaxed structure and formation energy", "method": {"name": "r²SCAN+rVV10", "program": "dft", "known_error": "On compounds of Pa to Cm in our tests, with or without rVV10, it missed over 50 measured formation enthalpies by 0.07 to 0.08 eV per atom and 147 volumes by 2.2% on average. Its competing phases and elements may have used any of our builds. Put on one zero, their energies agreed within 0.13 meV per atom in nine of ten, but about one magnetic run in fifty ended in another state."}, "notes": ["A learned potential took the relaxation's first steps, and DFT finished it. No distortion of lower symmetry was looked for, except any that an order of spins or orbitals brings, so the crystal may be unstable against one.", "The values with spin–orbit coupling rest on a further run, with no atom moved and the spins started along c. All the others leave it out. With Pa to Cm we haven't tested the coupling's effect on the formation energy against measurement, and it can differ much between functionals and between programs.", "The hull is built from a list of measured and predicted phases of these elements, in the same method. Most of those were relaxed by a learned potential and then loosely by DFT, which in a few left the potential's cell as it was.", "In our tests the cohesive energies of Th to Cm missed by up to 1 eV per atom.", "The formation energy leaves out zero-point energy, which matters with so much hydrogen.", "The formation energy is relative to tetragonal Pa, H₂ molecules and solid I₂.", "Our list of phases has no other structure of this formula, so none was compared.", "Few compounds of Pa have been made, so a missing competing phase is likelier than usual.", "A partly filled 5f shell has several states in r²SCAN, and a calculation can end in one that is up to 0.1 eV per atom above the lowest, with another gap and another ranking of the magnetic orders. In our tests, r²SCAN's volumes for metals with moments on uranium, plutonium or americium ran from 6% too small to 15% too large.", "Protactinium has no stable isotope, so this crystal is radioactive.", "Without a U, r²SCAN+rVV10 can turn an insulating oxide or halide with moments into a metal.", "r²SCAN+rVV10 can give a metal moments that are too large, or that the real one lacks, and can choose the wrong order."], "caution": "Some of these results are doubtful; see the notes after them.", "values": {"formation_energy_eV_per_atom": -0.962, "energy_above_hull_meV_per_atom": 0, "cohesive_energy_eV_per_atom": 3.99, "band_gap_eV": 0.0, "states_at_fermi_level_per_eV_per_atom": 0.06, "unenhanced_sommerfeld_coefficient_mJ_per_K2_per_mol_of_atoms": 0.14, "density_g_per_cm3": 7.39, "volume_Å3_per_atom": 27.31, "magnetic_order": "antiferromagnetic", "kind_of_order_is_decided_in_this_method": false, "net_moment_μB_per_formula_unit": 0.0, "formation_energy_with_spin_orbit_eV_per_atom": -0.938, "band_gap_with_spin_orbit_eV": 0.0, "states_at_fermi_level_with_spin_orbit_per_eV_per_atom": 0.06, "dimensions_of_bonding": 2, "is_polar": false, "nearest_neighbours_Å": {"Pa–H": 2.3, "Pa–I": 3.21}, "neighbours": {"Pa": "3 H at 2.30 Å and 6 I at 3.21 Å [PaH₃I₆ tricapped trigonal prism]", "H": "3 Pa at 2.30 Å", "I": "3 Pa at 3.21 Å"}, "shortest_distances_of_other_pairs_Å": {"Pa–Pa": 3.98}, "lowest_mixture_of_other_formulas": [{"formula": "PaH2I2", "space_group": "R-3m", "share_of_atoms": 0.625, "formation_energy_eV_per_atom": -0.87, "structure_is_from": "Alexandria"}, {"formula": "PaI3", "space_group": "Cmcm", "share_of_atoms": 0.333, "formation_energy_eV_per_atom": -1.118, "structure_is_by_analogy": true}, {"formula": "Pa", "share_of_atoms": 0.042}], "energy_above_that_mixture_meV_per_atom": -45}, "structure": {"cell": {"a": 3.985, "c": 15.889}, "sites": [["Pa", "2b", 0, 0, 0.25], ["H", "2c", "1/3", "2/3", 0.25], ["I", "4f", "1/3", "2/3", 0.6094]], "relaxed_in": "r²SCAN+rVV10", "before_relaxation": {"source": "a calculated one from the Alexandria database", "space_group": "P6_3/mmc", "cell": {"a": 3.983, "c": 16.792}, "sites": [["Pa", "2b", 0, 0, 0.25], ["H", "2c", "1/3", "2/3", 0.25], ["I", "4f", "1/3", "2/3", 0.6168]]}}, "notes_on_the_results": {"notes": ["The states at the Fermi level are averaged over about 0.1 eV. Its bands overlap so little that this average may be what gives it most of them, so they and the Sommerfeld coefficient are only rough.", "Through its 3 H and 6 I, Pa shares faces with 6 Pa.", "The strongest bonds, judged by their lengths, form layers, and the shortest contact between those is I–I at 4.17 Å.", "The moments on protactinium are the spins alone, without the orbital moment, which opposes the spin and is usually as large or larger. The real moments on protactinium, and their order, may be quite different, and in many such metals they vanish.", "The magnetic order is undecided, since the lowest states are too close to rank with confidence.", "Any gap is under 0.05 eV, as the valence and conduction bands touch or nearly do. DFT can miss strong correlation in the 5f bands of protactinium, so the real states at the Fermi level may be quite different.", "With spin–orbit coupling any gap is at most 0.05 eV."]}, "run_times": {"relaxation_and_ground_state": ["The learned potential PET-MAD, first guess at the structure, which DFT may not use (8 atoms): 15 s on 4 vCPUs (AMD EPYC).", "r²SCAN+rVV10 single point, 4 runs (8 atoms): from 10 s (128 k-points, light settings) to 22 s (128 k-points, spin-polarised, light settings) on 4 vCPUs (Intel Xeon), summing to 61 s.", "r²SCAN+rVV10 single point, 6 runs (spin-polarised, light settings): from 4 s to 35 s (both of those: 16 atoms, 64 k-points) on 16 vCPUs (Intel Xeon), summing to 2.1 min.", "r²SCAN+rVV10 relaxation, 3 runs (8 atoms, spin-polarised): from 27 s (300 k-points, 7 steps) to 54 s (588 k-points, 5 steps) on 16 vCPUs (Intel Xeon), summing to 1.8 min.", "r²SCAN+rVV10 single point with band energies, 3 runs (8 atoms, 588 k-points, spin-polarised): from 37 s (bands at 123 k-points) to 2.5 min (bands at 298 k-points) on 16 vCPUs (Intel Xeon), summing to 4.0 min.", "r²SCAN+rVV10 single point with density of states (8 atoms, 128 k-points, 1,024-point k-mesh for the density of states, spin-polarised): 24 s on 16 vCPUs (Intel Xeon).", "r²SCAN+rVV10+SOC single point with density of states (8 atoms, 128 k-points, 1,024-point k-mesh for the density of states): 4.2 min on 16 vCPUs (Intel Xeon).", "r²SCAN+rVV10+SOC single point with band energies, 2 runs (8 atoms, 128 k-points): 18 s (bands at 8 k-points) and 31 s (with a search for the band edges over many further k-points) on 16 vCPUs (Intel Xeon).", "Together these used 3.6 vCPU-hours."]}}